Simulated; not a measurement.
{"formula": "Mn3Ir", "space_group": "Pm-3m", "property": "relaxed structure and ground state", "method": {"name": "vdW-DF-cx", "program": "VASP 6.6.1", "in_general": "The crystal is relaxed with density functional theory in VASP, a plane-wave PAW code, using vdW-DF-cx, a nonlocal van der Waals functional, with spin. DFT starts from a learned potential's guess (PET-MAD or PET-OMat) where that lies near the starting structure, and from the starting structure too where the guess goes far. A few collinear magnetic orders are tried wherever a moment survives, and the relaxation keeps the starting symmetry unless such an order lowers it. All this is at 0 K, for perfectly ordered crystals, without zero-point energy, spin–orbit coupling or a Hubbard U. VASP gives the energies, forces and stresses, and our own optimiser moves the atoms and the cell, with the stress corrected for the finite cutoff.", "caveats": ["This functional's exchange is a GGA's, which makes a magnetic insulator's gap far too narrow, or closes it. In our test rev-vdW-DF2 gave NiCl₂ 1.0 eV, where HSE06 gave 4.2."]}, "notes": ["This functional's exchange is a GGA's, which makes a magnetic insulator's gap far too narrow, or closes it. In our test rev-vdW-DF2 gave NiCl₂ 1.0 eV, where HSE06 gave 4.2."], "caution": "Some of these results are doubtful; see the notes after them.", "values": {"volume_Å3_per_atom": 12.01, "density_g_per_cm3": 12.34, "formation_energy_eV_per_atom": -0.195, "band_gap_eV": 0.0, "magnetic_order": "ferrimagnetic", "net_spin_moment_μB_per_formula_unit": 1.27, "largest_atomic_spin_moment_μB": 2.45}, "structure": {"cell": {"a": 3.635}, "sites": [["Mn", "3c", 0, 0.5, 0.5], ["Ir", "1a", 0, 0, 0]], "relaxed_in": "vdW-DF-cx", "starting_structure": "a calculated one from the Alexandria database", "before_relaxation": {"space_group": "Pm-3m", "cell": {"a": 3.694}, "sites": [["Mn", "3c", 0, 0.5, 0.5], ["Ir", "1a", 0, 0, 0]]}}, "notes_on_the_results": {"notes": ["Relaxed Mn₃Ir: space group Pm-3m, 4 atoms in the primitive cell, 12.01 Å³ per atom, 12.34 g/cm³", "Neighbours: Mn has 8 Mn at 2.57 Å and 4 Ir at 2.57 Å [cuboctahedron]. Ir has 12 Mn at 2.57 Å [cuboctahedron]. The shortest Ir–Ir distance is 3.64 Å.", "Formation energy: −0.195 eV per atom, from antiferromagnetic fcc Mn (space group Fm-3m, not its usual form) and fcc Ir (space group Fm-3m).", "Magnetism: ferrimagnetic, with a net moment of 1.27 μB per formula unit (μ₀M = 0.309 T). Spins are opposed in 2/3 of the Mn–Mn pairs at 2.57 Å and in none at 3.64 Å. The moments within atomic spheres, whose radii are about 0.4 of each atom's shortest bond and so grow with it, are Mn 1.84 and −2.45 μB.", "This is the lowest state found from 19 collinear starts. On one structure close to the final one, rougher runs with fewer k-points give the states these energies in meV per Mn, by the share of Mn–Mn pairs that are opposed: this order (2/3 at 2.57 Å and none at 3.64 Å), −179; 2/3 at 2.57 Å and 1/3 at 3.64 Å, −75; half at 2.57 Å and all at 3.64 Å (1.6 μB on Mn), −51; half at 2.57 Å and 2/3 at 3.64 Å (1.6 μB on Mn), −32; parallel (0.6 μB on Mn), 0. With each relaxed and with the full k-points, this state lies 144 meV per Mn below parallel spins. The list leaves out further states, from −21 up.", "By our own fit to the orders' energies, the couplings compete. So a non-collinear order, which this search leaves out, is likely to be lower.", "This order strains the crystal by up to 0.3%, which is averaged out in the structure above.", "Band gap (vdW-DF-cx): none, so it is a metal. The density of states at the Fermi level, averaged over about 0.1 eV, is 0.84 per eV per atom. Its spin polarisation is 18%, in favour of the minority spin."], "on_the_method": {"caveats": ["Its ground state is ferrimagnetic by opposed spins, unequal in size or number, on sites that are all alike in the starting structure."]}}, "run_times": {"this_calculation": ["VASP, vdW-DF-cx single point, 25 runs (light settings): from 17 s (4 atoms, 686 k-points) to 3.6 min (8 atoms, 432 k-points, spin-polarised) on 16 vCPUs, summing to 31 min.", "The learned potential PET-OMat, finite-difference Hessian to precondition DFT's relaxation, 14 runs: from 7 s (4 atoms) to 9 s (8 atoms) on 4 vCPUs (Intel Xeon), summing to 1.8 min.", "VASP, vdW-DF-cx relaxation, 14 runs: from 1.8 min (4 atoms, 2,916 k-points, 3 steps) to 8.4 min (4 atoms, 2,304 k-points, spin-polarised, 4 steps) on 16 vCPUs, summing to 60 min.", "VASP, vdW-DF-cx single point with band energies (4 atoms, 2,304 k-points, bands at 201 k-points, spin-polarised): 2.5 min on 16 vCPUs (AMD EPYC).", "Together these used 25 vCPU-hours."]}}